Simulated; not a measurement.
{"formula": "Rb2Li2PdO4", "space_group": "C2/m", "property": "band gap", "method": {"name": "HSE06, without phonons or spin–orbit coupling, but for the values that name the coupling", "program": "dft", "known_error": "We have no test on such crystals, and in our tests on nine compounds of Pd, Pt or Ir without moments, none an oxide, fluoride or chloride, HSE06 missed the measured gap by 0.3 eV on average, either way."}, "notes": ["HSE06's band edges were sought on its k-mesh, at points where the ground state's bands lie at or near their edges, and where its own levels pointed to a narrower gap. So a place that symmetry doesn't fix is usually taken from those bands, and is only rough.", "Coordinates of k are in the reciprocal axes of the conventional cell."], "values": {"band_gap_eV": 2.41, "gap_type": "indirect", "valence_top_at": "near k = (1, 0.11, 0)", "conduction_bottom_at": "zone-boundary point k = (0.5, 0.5, −0.5)", "least_direct_gap_eV": 2.73, "least_direct_gap_at": "near k = (0.86, 0.39, −0.54)", "band_gap_with_spin_orbit_eV": 2.41}, "structure": {"cell": {"a": 12.049, "b": 3.283, "c": 6.175, "beta": 108.02}, "sites": [["Rb", "4i", 0.1386, 0, 0.557], ["Li", "4i", 0.3236, 0, 1.0004], ["Pd", "2a", 0, 0, 0], ["O", "4i", 0.1809, 0, 0.1338], ["O", "4i", 0.4836, 0, 0.1957]], "relaxed_in": "r²SCAN", "starting_structure": "a calculated one from the Alexandria database"}, "ground_state": {"method": "r²SCAN", "program": "dft", "energy_above_hull_meV_per_atom": 4, "band_gap_eV": 1.11, "magnetic_order": "none"}, "notes_on_the_results": {"notes": ["Spin–orbit coupling doesn't change the gap in r²SCAN on this structure, and so is taken not to change HSE06's."]}, "run_times": {"this_property": ["HSE06 single point with band energies, 2 runs (9 atoms, 135 k-points): 16 s (bands at 1 k-point) and 43 s (bands at 7 k-points) on 16 vCPUs (Intel Xeon).", "r²SCAN+SOC single point with band energies (9 atoms, 80 k-points, with a search for the band edges over many further k-points): 10 s on 16 vCPUs (Intel Xeon).", "Together these used 18 vCPU-minutes.", "Of these, the runs added for a study of the band edges with spin–orbit coupling (methods run: r²SCAN+SOC) used 2.7 vCPU-minutes.", "A calculation may also rest on runs that weren't added for it."]}}